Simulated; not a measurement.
{"formula": "CsRbPuO3", "space_group": "C2/c", "property": "refractive index and optical absorption", "method": {"name": "r²SCAN by independent particles, moved to HSE06's gap, without excitons, local fields, phonons or spin–orbit coupling", "program": "dft", "known_error": "We have no test on magnets, and in our tests on 54 other crystals with direct gaps over 1.2 eV, it missed the refractive index measured below the gap by 3% on average."}, "notes": ["Spin–orbit coupling, which is left out, splits a partly filled f shell, and may change the gap and this spectrum markedly.", "The onsets share the error of HSE06's gap. We have no test on such magnets, and in our tests on four magnetic dioxides of actinides HSE06 missed the measured gap by 0.3 eV on average.", "Coordinates of k are in the reciprocal axes of the conventional cell.", "The remaining notes are on the crystal's structure and ground state.", "A partly filled 5f shell has several states in r²SCAN, and a calculation can end in one that is up to 0.1 eV per atom above the lowest, with another gap and another ranking of the magnetic orders.", "r²SCAN puts the filled 5f levels of plutonium too high and the empty ones too low, so the real gap may be much wider than r²SCAN's, as it was by 1.5 to 2 eV in our tests of three dioxides.", "r²SCAN can choose the wrong magnetic order, or give one to a crystal that really has none."], "caution": "Some of these results are doubtful; see the notes after them.", "structure": {"cell": {"a": 6.954, "b": 13.922, "c": 6.126, "beta": 101.19}, "sites": [["Cs", "4e", 0, 0.0905, 0.25], ["Rb", "4e", 0, 0.7261, 0.25], ["Pu", "4e", 0, 0.4421, 0.25], ["O", "4e", 0, 0.2943, 0.25], ["O", "8f", 0.1788, 0.461, 0.9859]], "relaxed_in": "r²SCAN", "starting_structure": "a calculated one from the Alexandria database"}, "values": {"refractive_index_at_long_wavelengths": 1.81, "electronic_permittivity": 3.26, "refractive_index_at_589_nm": 1.86, "refractive_index_at_589_nm_by_polarisation": {"perpendicular to the bc plane": 1.75, "along b": 1.88, "along c": 1.95}, "birefringence_at_long_wavelengths": 0.151, "birefringence_at_589_nm": 0.205, "abbe_number": 15, "onset_of_direct_absorption_at_1_per_μm_eV": 2.96, "onset_above_band_gap_eV": 0.05, "onset_of_direct_absorption_at_10_per_μm_eV": 3.39, "direct_absorption_at_589_nm_per_μm": 0, "efficiency_of_an_ideal_solar_cell_0.5_μm_thick_by_direct_absorption_percent": 4.7}, "ground_state": {"method": "r²SCAN", "program": "dft", "energy_above_hull_meV_per_atom": 67, "magnetic_order": "ferromagnetic", "kind_of_order_is_decided_in_this_method": false}, "notes_on_the_results": {"notes": ["Every transition is moved up by 1.86 eV, which makes the least direct gap 2.95 eV, as in HSE06. The band gap in HSE06 is 2.91 eV, and without a phonon or the flip of a spin nothing is absorbed between the two.", "The transition across r²SCAN's least direct gap, at the zone-boundary point k = (0.5, 0.5, 0), is forbidden or nearly so: its Kane energy 2|p|²/m is under 0.01 eV. No transition at that point up to 3.0 eV higher has a mean Kane energy of 1 eV.", "Some polarisation reaches 1 per μm at 2.95 eV, and at 3.20 eV all of them do, a spread of 0.25 eV. The first polarisation lies along b and the last at 22° from a, 90° apart.", "Up to 10 eV, the mean ε₂, smoothed by 0.1 eV, has peaks of 0.99 at 3.4 eV, 1.2 at 4.0 eV and 2.7 at 6.9 eV.", "Sunlight (AM1.5G) offers 2.4 mA/cm² above the band gap of 2.91 eV, of which a film 500 nm thick on a mirror, with no reflection at its front, absorbs 1.9. With only the radiative loss of a perfect absorber with that gap, a film's efficiency would be 4.7%. That is as uncertain as the absorption near the edge.", "The shift exceeds the gap that it corrects, so the strength of the absorption near the edge is uncertain. Where that absorption is strong, the index is uncertain too, even at long wavelengths. In a magnet one shift for all transitions is crude, and those within an ion's own shell, which colour many such crystals, are missing. With Pu, spin–orbit coupling could lower the edge by anything from almost nothing to about 1.2 eV, and no value from this spectrum is corrected for that. If p, d or f levels of Pu form a band edge, spin–orbit coupling mixes them, which can brighten a weak or forbidden transition, though not one that parity forbids, and can shrink the spread between polarisations. r²SCAN misplaces the f levels of Pu, so the transitions from or to them are unreliable.", "The remaining notes are on the crystal's structure and ground state.", "The ground state's moments on plutonium are the spins alone, without the orbital moments that spin–orbit coupling brings. The real moments on plutonium, and their order, may be quite different, or they may vanish.", "The magnetic order is undecided, since the lowest states are too close to rank with confidence."]}, "run_times": {"this_property": ["HSE06 single point with band energies, 2 runs (12 atoms, 24 k-points, bands at 2 k-points, spin-polarised): 3.0 to 3.2 min each on 16 vCPUs (Intel Xeon).", "PBEsol+U single point, 2 runs (12 atoms, 12 k-points, spin-polarised): 17 to 24 s each on 4 vCPUs (Intel Xeon).", "PBEsol+U search for the lowest filling of the orbitals (12 atoms, 12 k-points, spin-polarised, light settings): 61 s on 4 vCPUs (Intel Xeon).", "r²SCAN single point with independent-particle optics, 2 runs (12 atoms, 160 k-points, spin-polarised): 64 s (1 k-point for the optics, 43 empty bands) and 8.5 min (78 empty bands, k·p interpolation between the k-points) on 16 vCPUs (Intel Xeon).", "Together these used 4.3 vCPU-hours."]}}